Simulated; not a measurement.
{"formula": "Li3CrH6", "space_group": "R-3c", "property": "orbital make-up of the electronic states", "method": {"name": "r²SCAN, with Löwdin's projections of the states", "program": "our DFT code", "known_error": "In our tests on 61 crystals, our DFT code and VASP agreed within 0.05 eV on a centre and 1 point on a share nine times in ten, but another choice of orbitals often changes a share by 10 to 60% of itself, and typically moves a centre by 0.1 eV, or by 0.3 for an early metal's d and 0.7 for a metal's p."}, "notes": ["Our DFT code projects the states on free atoms' orbitals, made orthogonal by Löwdin's method, and our own script averages over energy, so counts and shares are approximate.", "A shell's centre is the mean energy of the middle 80% of its filled states, over all its element's atoms, and its marks are the means around their 10% and 90% points. Its count includes its share of the bonds, so a formally empty shell has one too.", "Energies are from the valence-band top, and states are counted down to −12 eV, or −17 for Cr 3d. A shell may have gaps between its marks, so its centre is a mean and needn't be a level. Weight in a distant band can pull a mark far out, and the centre too.", "The shares of the highest filled and the lowest empty state are means over any states that are degenerate with them. Those within 0.3 eV can differ, since a flatter band nearby can outweigh that state.", "The rest of the states lies in shells that aren't named, such as most elements' outer s, or in no orbital, as between the atoms. Most metals' empty p shells aren't projected on, so their neighbours' counts and shares take in part of that weight.", "The remaining notes are on the crystal's structure and ground state.", "r²SCAN can choose the wrong magnetic order, or give one to a crystal that really has none."], "caution": "The crystal's structure or ground state is in some doubt; see the notes after the results.", "values": {"filled_shells": {"Cr 3d": {"electrons_per_atom": 4.9, "centre_eV": -0.85, "lower_mark_eV": -2.7, "upper_mark_eV": -0.1}, "H 1s": {"electrons_per_atom": 1.4, "centre_eV": -2.21, "lower_mark_eV": -4.4, "upper_mark_eV": -0.9}}, "shares_within_0.3_eV_of_the_valence_band_top_percent": {"Cr 3d": 94, "H 1s": 5, "the rest": 1}, "shares_within_0.3_eV_of_the_conduction_band_bottom_percent": {"Cr 3d": 80, "H 1s": 3, "the rest": 17}, "shares_of_the_highest_filled_state_percent": {"H 1s": 92, "Cr 3d": 4, "the rest": 3}, "shares_of_the_lowest_empty_state_percent": {"Cr 3d": 74, "H 1s": 5, "the rest": 21}}, "structure": {"cell": {"a": 8.019, "c": 9.655}, "sites": [["Li", "18e", 0.3041, 0, 0.25], ["Cr", "6b", 0, 0, 0], ["H", "36f", 0.0597, 0.2027, 0.4065]], "relaxed_in": "r²SCAN", "starting_structure": "a calculated one from the Alexandria database"}, "ground_state": {"method": "r²SCAN", "program": "our DFT code", "energy_above_hull_meV_per_atom": 23, "magnetic_order": "antiferromagnetic"}, "notes_on_the_results": {"notes": ["The remaining notes are on the crystal's structure and ground state.", "The crystal lies 23 meV per atom above another structure of this formula, one from our own calculations in space group R-3.", "Without a U, the gap in r²SCAN of a compound with moments on an open d shell can be several times too narrow."]}, "run_times": {"this_property": ["Our DFT code, r²SCAN single point with density of states (40 atoms, 4×4×4 k-mesh, 9×9×9 k-mesh for the density of states, spin-polarised): 24 s on 16 vCPUs (AMD EPYC)."]}}